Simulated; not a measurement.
{"formula": "CaPt", "space_group": "P6_3/mmc", "property": "plasma frequency and Fermi velocity", "method": {"name": "r²SCAN", "program": "The DFT code and BoltzTraP2 26.3.1", "known_error": "In our tests on 28 metals, its plasma frequencies missed the measured ones by 13% in the median and were mostly too high, most of all in the magnets Fe and FeSn, at 1.7 and 2.6 times the measured."}, "notes": ["BoltzTraP2 interpolated the bands from 2772 irreducible k-points. The sums over the Fermi surface are at 300 K, without spin–orbit coupling. The plasma frequency is Drude's, unscreened. All electrons are taken to have one mean free path λ, which isn't calculated. Correlations that make electrons heavier are left out."], "caution": "The crystal's structure or ground state is in some doubt; see the notes after the results.", "values": {"plasma_frequency_eV": 4.46, "rms_fermi_velocity_1e5_m_per_s": 7.35, "resistivity_times_mean_free_path_1e-16_ohm_m2": 19.5, "lowest_plasma_frequency_eV": 2.98, "highest_plasma_frequency_eV": 6.47, "resistivity_times_mean_free_path_along_best_axis_1e-16_ohm_m2": 10.2, "resistivity_times_mean_free_path_along_worst_axis_1e-16_ohm_m2": 36.0}, "structure": {"cell": {"a": 4.543, "c": 5.387}, "sites": [["Ca", "2c", "1/3", "2/3", 0.25], ["Pt", "2a", 0, 0, 0]], "relaxed_in": "r²SCAN", "starting_structure": "a calculated one from the Open Quantum Materials Database"}, "ground_state": {"method": "r²SCAN", "program": "dft", "energy_above_hull_meV_per_atom": 0, "magnetic_order": "none"}, "notes_on_the_results": {"notes": ["The plasma frequency is 2.98 eV in the ab plane and 6.47 along c, with a root mean square of 4.46. On their own k-mesh, these sums have 0.34 states per eV and atom at the Fermi level.", "The resistivity times λ is 36.0 × 10⁻¹⁶ Ω m² in the ab plane and 10.2 along c, with a harmonic mean of 19.5.", "The remaining notes are on the crystal's structure and ground state.", "Learned potentials relaxed some other structures of this formula and put them higher, and DFT didn't calculate them, so one may still be lower."]}, "run_times": {"this_property": ["r²SCAN single point with band energies, 7 runs (4 atoms, 648 k-points): from 8 s (bands at 189 k-points) to 13 s (bands at 320 k-points) on 4 vCPUs (AMD EPYC), summing to 77 s.", "r²SCAN single point with band energies, 3 runs (4 atoms, 648 k-points): from 9 s (bands at 1,105 k-points) to 9 s (bands at 1,386 k-points) on 16 vCPUs (AMD EPYC), summing to 27 s.", "BoltzTraP2, band interpolation and Boltzmann transport, 5 runs (4 atoms): from 7 s (2 bands, 70 irreducible k-points) to 85 s (3 bands, 2,772 irreducible k-points) on 4 vCPUs (AMD EPYC), summing to 2.2 min.", "Together these used 21 vCPU-minutes."]}}